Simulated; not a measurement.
{"formula": "CaPtP", "space_group": "Pmc2_1", "property": "Bader charges", "method": {"name": "r²SCAN, with Bader's analysis of the density", "program": "our DFT code", "known_error": "In our tests on over 100 crystals, our DFT code's and VASP's mean charges of an element differed by 0.01 e in the median, and by about 0.3 e at most, in perchlorates, where our DFT code's match a calculation with all the electrons."}, "notes": ["Sites are numbered by element in the order of the structure's list, and are given only where an element's atoms differ by 0.05 e or more.", "A Bader charge is not an oxidation state: in a salt it's usually smaller, and in an alloy it also counts how the atoms share the space.", "Our own script averages the atoms' charges, and gives any maximum of the density on a bond between two like atoms of a non-metal or metalloid to those atoms.", "Electrons between the atoms, as in an electride, count as an atom's unless the density has a maximum there.", "The values leave out spin–orbit coupling."], "caution": "The crystal's structure or ground state is in some doubt; see the notes after the results.", "values": {"mean_charges_e": {"Ca": 1.45, "Pt": -0.79, "P": -0.66}, "charges_of_unlike_sites_e": {"P1": -0.81, "P2": -0.5}, "mean_basin_volumes_Å3": {"Ca": 13.2, "Pt": 24.9, "P": 21.1}}, "structure": {"cell": {"a": 4.354, "b": 8.323, "c": 6.533}, "sites": [["Ca", "2a", 0, 0.0871, 0], ["Ca", "2a", 0, 0.373, 0.4347], ["Pt", "2b", 0.5, 0.1576, 0.6853], ["Pt", "2b", 0.5, 0.3319, 0.0661], ["P", "2b", 0.5, 0.1163, 0.3169], ["P", "2b", 0.5, 0.4283, 0.7393]], "relaxed_in": "r²SCAN", "starting_structure": "a calculated one from the Materials Project"}, "ground_state": {"method": "r²SCAN", "program": "our DFT code", "energy_above_hull_meV_per_atom": 0, "magnetic_order": "none"}, "notes_on_the_results": {"notes": ["The remaining notes are on the crystal's structure and ground state.", "The ground state's bands, in r²SCAN, touch or overlap only slightly, and that functional can close a real gap."]}, "run_times": {"this_property": ["Our DFT code, r²SCAN single point with Bader charges (12 atoms, 360 k-points): 28 s on 4 vCPUs (AMD EPYC)."]}}